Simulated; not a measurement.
{"formula": "Zr3Co2Rh", "space_group": "P4/mmm", "property": "relaxed structure and formation energy", "method": {"name": "r²SCAN", "program": "dft", "known_error": "On magnetic metals in our tests, it missed measured formation enthalpies by 0.08 eV per atom and volumes by 2% on average. Its competing phases and elements may have used any of our builds. Put on one zero, their energies agreed within 0.13 meV per atom in nine of ten, but about one magnetic run in fifty ended in another state."}, "notes": ["A learned potential took the relaxation's first steps, and DFT finished it. No distortion of lower symmetry was looked for, except any that an order of spins or orbitals brings, so the crystal may be unstable against one.", "The hull is built from a list of measured and predicted phases of these elements, in the same method. Most of those were relaxed by a learned potential and then loosely by DFT, which in a few left the potential's cell as it was.", "In our tests the cohesive energies of 22 transition metals missed by 0.4 eV per atom on average, and a compound carries its elements' errors in proportion.", "The states at the Fermi level are averaged over about 0.1 eV.", "A label such as Zr1 counts that element's sites, in the structure's order.", "The formation energy is relative to ω-Zr (lower in r²SCAN than its usual form), ferromagnetic fcc Co (lower in r²SCAN than its usual form) and fcc Rh.", "Our list of phases has no other structure of this formula, so none was compared.", "r²SCAN puts the magnetic metals Cr, Fe and Co too low in energy beside many of their compounds, so one that has been made can seem unstable, most of all where that element is among its competing phases. In our tests, the formation energies of CoSb, Co₂P, Zr₂Co, HfCo₂, FeGe, FeSi and Cr₃Si lay about 0.1 to 0.2 eV per atom above measured ones, but those of Pt's alloys with Cr or Fe (CrPt₃, FePt, FePt₃ and Fe₃Pt) lay about as far below.", "r²SCAN can give a metal moments that are too large, or that the real one lacks, and can choose the wrong order."], "structure": {"cell": {"a": 3.247, "c": 9.642}, "sites": [["Zr", "1a", 0, 0, 0], ["Zr", "2g", 0, 0, 0.3287], ["Co", "2h", 0.5, 0.5, 0.1675], ["Rh", "1d", 0.5, 0.5, 0.5]], "relaxed_in": "r²SCAN", "before_relaxation": {"source": "a calculated one from the Alexandria database", "space_group": "P4/mmm", "cell": {"a": 3.192, "c": 9.846}, "sites": [["Zr", "1a", 0, 0, 0], ["Zr", "2g", 0, 0, 0.3236], ["Co", "2h", 0.5, 0.5, 0.1635], ["Rh", "1d", 0.5, 0.5, 0.5]]}}, "values": {"formation_energy_eV_per_atom": -0.485, "energy_above_hull_meV_per_atom": 17, "cohesive_energy_eV_per_atom": 5.81, "band_gap_eV": 0.0, "states_at_fermi_level_per_eV_per_atom": 0.62, "unenhanced_sommerfeld_coefficient_mJ_per_K2_per_mol_of_atoms": 1.46, "density_g_per_cm3": 8.08, "volume_Å3_per_atom": 16.94, "magnetic_order": "ferromagnetic", "kind_of_order_is_decided_in_this_method": true, "net_moment_μB_per_formula_unit": 2.54, "dimensions_of_bonding": 3, "is_polar": false, "nearest_neighbours_Å": {"Zr–Co": 2.77, "Zr–Rh": 2.83}, "neighbours": {"Zr1": "8 Co at 2.81 Å and 6 Zr (2 at 3.17 and 4 at 3.25 Å)", "Zr2": "4 Co at 2.77 Å, 4 Rh at 2.83 Å and 6 Zr (1 at 3.17, 4 at 3.25 and 1 at 3.30 Å)", "Co": "8 Zr (4 at 2.77 and 4 at 2.81 Å), 1 Rh at 3.21 Å and 5 Co (1 at 3.23 and 4 at 3.25 Å)", "Rh": "8 Zr at 2.83 Å, 2 Co at 3.21 Å and 4 Rh at 3.25 Å"}, "lowest_mixture_of_other_formulas": [{"formula": "ZrCo", "space_group": "Pm-3m", "share_of_atoms": 0.667, "formation_energy_eV_per_atom": -0.318, "structure_is_from": "the Materials Project"}, {"formula": "ZrRh", "space_group": "Pnma", "share_of_atoms": 0.333, "formation_energy_eV_per_atom": -0.871, "structure_is_from": "the Materials Project"}], "energy_above_that_mixture_meV_per_atom": 17}, "run_times": {"relaxation_and_ground_state": ["The learned potential PET-OMat, first guess at the structure, which DFT may not use (6 atoms): 10 s on 4 vCPUs (AMD EPYC).", "r²SCAN single point, 18 runs: from 6 s (6 atoms, 324 k-points, light settings) to 47 s (12 atoms, 192 k-points, spin-polarised, light settings) on 4 vCPUs, summing to 6.7 min.", "r²SCAN single point, 3 runs (spin-polarised): from 19 s (12 atoms, 512 k-points) to 93 s (24 atoms, 256 k-points) on 16 vCPUs (AMD EPYC), summing to 2.2 min.", "r²SCAN relaxation, 5 runs (spin-polarised): from 10 s (6 atoms, 384 k-points, 5 steps) to 36 s (24 atoms, 96 k-points, 5 steps) on 16 vCPUs (AMD EPYC), summing to 1.9 min.", "r²SCAN single point with band energies (6 atoms, 1,024 k-points, bands at 205 k-points, spin-polarised): 14 s on 16 vCPUs (AMD EPYC).", "Together these used 97 vCPU-minutes."]}}